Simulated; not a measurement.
{"formula": "NaMnPO4", "space_group": "Pnma", "property": "lattice thermal conductivity", "of": {"temperature_K": 300}, "method": {"name": "harmonic phonons by finite displacements in r²SCAN+U", "program": "Our DFT code for the forces and phonopy 4.13 for the interpolation, with our own scripts for the force constants and sums", "known_error": "In our tests of r²SCAN, 11 of 136 crystals with a measured structure had an imaginary mode, and in 7 crystals whose lowest mode was at 20i to 73i cm⁻¹, VASP's lay within 9 cm⁻¹ of it."}, "notes": ["Wavevectors q are in the reciprocal axes of the conventional cell.", "The remaining notes are on the crystal's structure and ground state.", "A real form can lie above another if it is made at high pressure or temperature. DFT can also misrank two forms, as r²SCAN puts rutile above anatase, and hcp Co above bcc.", "In our tests on oxides of divalent Mn or Ni, the gap in r²SCAN with a U was mostly too narrow, by up to 1.8 eV.", "r²SCAN+U can choose the wrong magnetic order, or give one to a crystal that really has none."], "caution": "The crystal's structure or ground state is in some doubt; see the notes after the results.", "structure": {"cell": {"a": 9.11, "b": 6.889, "c": 5.097}, "sites": [["Na", "4c", 0.1484, 0.25, 0.4748], ["Mn", "4a", 0, 0, 0], ["P", "4c", 0.3235, 0.25, 0.973], ["O", "4c", 0.1522, 0.25, 0.9582], ["O", "4c", 0.3789, 0.25, 0.2605], ["O", "8d", 0.1214, 0.5679, 0.3317]], "relaxed_in": "r²SCAN+U (U = 1.7 eV on Mn)", "starting_structure": "a measured one from the Crystallography Open Database"}, "values": {"conductivity_W_per_m_K": null}, "ground_state": {"method": "r²SCAN+U", "program": "our DFT code", "energy_above_hull_meV_per_atom": 9, "magnetic_order": "antiferromagnetic"}, "notes_on_the_results": {"notes": ["No conductivity was calculated, since the Boltzmann equation needs every phonon to be real.", "There are imaginary modes at 1 of the 8 wavevectors that were calculated. The lowest calculated mode is 23i cm⁻¹ at q = (0, 0, 1/2). It has 59% of its kinetic energy on Mn, 22% on O and 14% on Na. Mn moves furthest. So the crystal would probably distort at 0 K, unless zero-point motion prevents it. Heat can make such a structure stable, which harmonic phonons can't show.", "The remaining notes are on the crystal's structure and ground state.", "The crystal lies 9 meV per atom above another structure of this formula, one from the Materials Project in space group Pnma too but with its atoms arranged differently."]}, "run_times": {"this_property": ["Our DFT code, r²SCAN+U single point, 113 runs (spin-polarised): from 12 s (28 atoms, 32 k-points) to 43 s (56 atoms, 16 k-points) on 16 vCPUs (AMD EPYC), summing to 54 min.", "Our DFT code, PBEsol+U single point (28 atoms, 36 k-points, spin-polarised): 19 s on 4 vCPUs (AMD EPYC).", "Our DFT code, PBEsol+U single point (28 atoms, 120 k-points, spin-polarised): 17 s on 16 vCPUs (AMD EPYC).", "Our DFT code, PBEsol+U relaxation (28 atoms, 36 k-points, spin-polarised, 5 steps): 13 s on 16 vCPUs (AMD EPYC).", "Our DFT code, PBEsol+U single point with band energies, 2 runs (28 atoms, 120 k-points, spin-polarised): 21 s (bands at 25 k-points) and 28 s (bands at 75 k-points) on 16 vCPUs (AMD EPYC).", "Our DFT code, PBEsol+U DFPT permittivity and Born charges with their ground state (28 atoms, 36 k-points, further k-points of its own for the field's response, spin-polarised): 88 s on 16 vCPUs (AMD EPYC).", "phonopy, phonon spectrum and thermal properties from given force constants (28 atoms): 8 s on 4 vCPUs (AMD EPYC).", "phonopy, phonon density of states from given force constants (28 atoms): 4 s on 4 vCPUs (AMD EPYC).", "Together these used 15 vCPU-hours."]}}